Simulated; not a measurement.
{"case": "F as an interstitial at the interface of In₀.₅Ga₀.₅As on InP(001)", "method": "The results below are calculated by density functional theory, and not measured. Each follows the name of its functional. The learned potential PET-MAD relaxed 128 starting structures. From its lowest, the roomiest holes, forms found in other regions and displacements of the best, r²SCAN in our DFT code (PAW, 500 eV, Gaussian smearing of 0.1 eV) relaxed 30 to 0.02 eV/Å on a shifted 3×3 k-mesh, and gave the listed sites' values on 7×7. The cell keeps the clean superlattice's size. HSE06, also in our DFT code, ran on the whole cell at r²SCAN's structures. Its value is its difference from r²SCAN on 2×2, added to r²SCAN's. Taking that on 2×2 with another shift instead moves the energies and shifts that are given by up to 0.01 eV. For 3 of HSE06's sites our DFT code warned that a state with a gap or unpaired electrons might lie lower, which wasn't pursued. Band edges are the bulk crystal's in the same functional, placed in the cell by the potential at its atoms. For the lower density, only each region's lowest site, and any undistorted rival of a distorted one, were relaxed again by r²SCAN in a wider cell, with spin where they had it and values on 4×4. The meshes leave a change of under about 0.03 eV between the densities unresolved. A site has spin only where a moment is given. Nothing has spin–orbit coupling.", "check_against_measurements": "Eight partition energies, of B, P and As between Si or Ge and SiGe and of Be and Zn at junctions on GaAs and InP, were compared with values worked out from measured concentrations, after scaling to the measured alloy where that differed. r²SCAN had the preferred side right in all eight and missed them by 0.05 eV (root mean square), and HSE06 by 0.07 eV, against 0.12 eV for guessing no preference. Arsenic was tested only against Ge, and the values on Si are means over two ordered alloys, of which that with 25% Ge gave P no preference. No measurement tested the segregation energies to the interface itself, the shifts, the offsets, any interstitial, any other dopant or host, or any other sort of junction.", "numerical_checks": "In 13 cases at such junctions, r²SCAN single points in VASP came within 0.02 eV of our DFT code's for one segregation energy each and any shift, and a finer k-mesh moved those by up to 0.02 eV. A longer search found no lower site for that energy. In eight more, with Li, Na, Cu, Br, Tl, Pb, Sc and Cd, r²SCAN in VASP came within 0.03 eV.", "limits": "This is one ordered interface at 0 K, with one dopant atom in each cell. It has no steps, dislocations, vacancies, clusters or second phases, which can dominate a real sample, and nothing tests whether so much of the dopant would dissolve.", "interface": "Calculated figures here are r²SCAN's, unless another method is named. The cell is a coherent (001) superlattice of 28 Å of InP and 31 Å of In₀.₅Ga₀.₅As, in the zinc-blende structure, at r²SCAN's lattice constant of InP (a = 5.907 Å). The In₀.₅Ga₀.₅As is stretched by 0.3% in the plane. The In₀.₅Ga₀.₅As is an ordered stand-in for the random alloy, in which every As has two In and two Ga neighbours. Its cations have the CuAu order, along an axis in the interface's plane. At both interfaces the InP ends in In, which bonds to As. The atoms and the period were relaxed in r²SCAN from the ideal lattice's sites. No intermixed or stepped interface was tried, and there are no dislocations.", "definitions": "The segregation energy is that of the cell with F on the lowest site found at the interface, less that with it on the lowest found in one side's interior, both as an interstitial. It is negative where the dopant prefers the interface, which reaches from about 3.0 Å under the boundary to 3.0 Å over it. The boundary is the height at which InP, below, meets In₀.₅Ga₀.₅As. The energies in sites count from that lowest site at the interface. Every cell is neutral and has one dopant, so in an interior too the dopants form a sheet. Its carriers can pass to the other side, 1 to 2 nm away, so that reference isn't a bulk crystal's at a set Fermi level. The shift is the rise that the dopant gives to the bands of In₀.₅Ga₀.₅As against those of InP, from the electrostatic potential at each side's deep atoms, followed along its slope to the boundary. Only one of the cell's two interfaces is doped. An offset is the edge of In₀.₅Ga₀.₅As less that of InP. It wasn't tried in place of In, P, As or Ga, where it may lie lower.", "dopant_density_in_1e14_per_cm2": 1.43, "segregation_energy_eV": {"from the interior of InP": {"r2SCAN": -0.18, "HSE06": -0.2}, "from the interior of In₀.₅Ga₀.₅As": {"r2SCAN": -0.22, "HSE06": -0.17}}, "band_offset_shift_eV": {"r2SCAN": null, "HSE06": null}, "lowest_site_at_the_interface": {"relaxed_in": "r2SCAN", "place": "the interface", "sort": "as an interstitial", "height_over_the_boundary_A": -2.2, "neighbours": "4 In at 2.35 to 2.53 Å"}, "partition_energy_eV": {"inside In₀.₅Ga₀.₅As less inside InP": {"r2SCAN": 0.04, "HSE06": -0.03}}, "band_offsets_eV": {"r2SCAN": {"clean": {"valence": 0.36, "conduction": -0.4}}, "HSE06": {"clean": {"valence": 0.4, "conduction": -0.36}}}, "at_a_lower_density_in_r2SCAN": {"dopant_density_in_1e14_per_cm2": 0.72, "segregation_energy_eV": {"from the interior of InP": -0.16, "from the interior of In₀.₅Ga₀.₅As": -0.25}, "band_offset_shift_eV": null, "neighbours_at_the_interface": "4 In at 2.35 to 2.49 Å"}, "sites": [{"relaxed_in": "r2SCAN", "place": "the interior of InP", "sort": "as an interstitial", "height_over_the_boundary_A": -17.0, "neighbours": "4 In at 2.42 to 2.44 Å", "counts_as_the_interface": false, "energy_eV": {"r2SCAN": 0.18, "HSE06": 0.2}}, {"relaxed_in": "r2SCAN", "place": "the interior of InP", "sort": "as an interstitial", "height_over_the_boundary_A": -14.1, "neighbours": "4 In at 2.43 Å", "counts_as_the_interface": false, "energy_eV": {"r2SCAN": 0.19}}, {"relaxed_in": "r2SCAN", "place": "the interface", "sort": "as an interstitial", "height_over_the_boundary_A": -2.2, "neighbours": "4 In at 2.35 to 2.53 Å", "counts_as_the_interface": true, "energy_eV": {"r2SCAN": 0.0, "HSE06": 0.0}, "band_offset_shift_eV": {"r2SCAN": null, "HSE06": null}}, {"relaxed_in": "r2SCAN", "place": "the interface", "sort": "as an interstitial", "height_over_the_boundary_A": 0.6, "neighbours": "3 In at 2.31 to 2.43 Å", "counts_as_the_interface": true, "energy_eV": {"r2SCAN": 0.22}, "band_offset_shift_eV": {"r2SCAN": null}}, {"relaxed_in": "r2SCAN", "place": "the interface", "sort": "as an interstitial", "height_over_the_boundary_A": 3.6, "neighbours": "1 Ga at 2.12 Å and 2 In at 2.36 to 2.50 Å", "counts_as_the_interface": true, "energy_eV": {"r2SCAN": 0.26}, "band_offset_shift_eV": {"r2SCAN": null}}, {"relaxed_in": "r2SCAN", "place": "the interior of In₀.₅Ga₀.₅As", "sort": "as an interstitial", "height_over_the_boundary_A": 12.6, "neighbours": "1 Ga at 2.10 Å and 2 In at 2.40 to 2.48 Å", "counts_as_the_interface": false, "energy_eV": {"r2SCAN": 0.22}}, {"relaxed_in": "r2SCAN", "place": "the interior of In₀.₅Ga₀.₅As", "sort": "as an interstitial", "height_over_the_boundary_A": 15.3, "neighbours": "1 Ga at 2.10 Å and 2 In at 2.39 to 2.48 Å", "counts_as_the_interface": false, "energy_eV": {"r2SCAN": 0.22, "HSE06": 0.17}}], "change_in_an_electrons_potential_energy": {"about": "In r²SCAN, with the dopant on that lowest site: the median over the other atoms in slices of 4 Å, against the deep atoms of InP.", "height_over_the_boundary_A": [-26, -22, -19, -14, -10, -6, -2, 2, 6, 10, 14, 18, 22, 26, 29], "eV": [-0.16, -0.11, -0.06, 0.01, 0.1, 0.2, 0.3, 0.0, -0.14, -0.21, -0.24, -0.25, -0.24, -0.22, -0.19]}, "why_null": ["For r²SCAN's shift, HSE06's shift, the lower density's shift and a shift in sites: the doped cell has a partly filled band or bent bands, so that the shift depends on where it's read."], "structures": {"about": "Cartesian positions in Å, both relaxed in r²SCAN. The doped one has the lowest site at the interface, and began from PET-MAD's relaxed structure. Atoms count from 1.", "cell": [[8.3534, 0.0, 0.0], [0.0, 8.3534, 0.0], [0.0, 0.0, 59.037]], "boundary_z": 28.12, "clean": ["In 0.000 0.000 0.768", "In 4.177 4.177 0.768", "In 4.176 0.000 0.716", "In 0.000 4.177 0.716", "P 2.101 0.021 2.221", "P 6.277 4.197 2.221", "P 6.252 -0.022 2.221", "P 2.076 4.154 2.221", "In 2.088 2.088 3.721", "In 6.265 6.264 3.720", "In 2.088 6.264 3.679", "In 6.265 2.088 3.679", "P 4.186 2.090 5.176", "P 0.010 6.267 5.176", "P 4.166 6.262 5.176", "P -0.011 2.085 5.176", "In 0.000 -0.001 6.656", "In 4.176 4.176 6.656", "In 4.176 -0.001 6.651", "In 0.000 4.176 6.650", "P 2.089 0.001 8.130", "P 6.266 4.178 8.130", "P 6.264 -0.003 8.130", "P 2.087 4.174 8.130", "In 2.088 2.087 9.609", "In 6.265 6.264 9.609", "In 2.088 6.264 9.604", "In 6.264 2.088 9.604", "P 4.177 2.088 11.083", "P 0.001 6.264 11.083", "P 4.175 6.264 11.083", "P -0.002 2.087 11.083", "In -0.001 -0.001 12.560", "In 4.176 4.176 12.560", "In 4.176 -0.001 12.560", "In 0.000 4.176 12.560", "P 2.088 -0.001 14.037", "P 6.264 4.176 14.037", "P 6.265 -0.001 14.037", "P 2.088 4.176 14.037", "In 2.088 2.088 15.514", "In 6.264 6.264 15.514", "In 2.088 6.264 15.514", "In 6.264 2.088 15.514", "P 4.176 2.087 16.990", "P -0.001 6.263 16.990", "P 4.176 6.265 16.990", "P 0.000 2.089 16.990", "In -0.001 -0.001 18.465", "In 4.176 4.176 18.465", "In 4.176 -0.001 18.469", "In -0.001 4.176 18.469", "P 2.085 -0.002 19.944", "P 6.262 4.175 19.944", "P 6.267 0.001 19.944", "P 2.090 4.178 19.944", "In 2.087 2.088 21.418", "In 6.264 6.265 21.418", "In 2.088 6.265 21.423", "In 6.264 2.088 21.423", "P 4.173 2.078 22.897", "P -0.004 6.255 22.897", "P 4.178 6.275 22.898", "P 0.002 2.098 22.898", "In -0.001 0.000 24.353", "In 4.175 4.177 24.353", "In 4.176 0.000 24.395", "In -0.001 4.177 24.395", "P 2.066 -0.012 25.853", "P 6.242 4.165 25.853", "P 6.285 0.013 25.853", "P 2.109 4.189 25.853", "In 2.088 2.089 27.306", "In 6.264 6.266 27.306", "In 2.088 6.266 27.358", "In 6.265 2.089 27.358", "As 4.150 1.977 28.914", "As -0.026 6.154 28.914", "As 4.202 6.379 28.914", "As 0.026 2.202 28.914", "In -0.002 0.001 30.340", "In 4.175 4.178 30.341", "Ga 4.175 0.001 30.397", "Ga -0.001 4.178 30.397", "As 2.157 -0.106 31.833", "As 6.334 4.071 31.833", "As 6.193 0.108 31.834", "As 2.017 4.284 31.834", "In 2.087 2.089 33.274", "In 6.263 6.266 33.274", "Ga 2.087 6.266 33.320", "Ga 6.264 2.090 33.320", "As 4.248 2.003 34.763", "As 0.071 6.180 34.763", "As 4.103 6.353 34.763", "As -0.073 2.176 34.763", "In -0.001 0.001 36.225", "In 4.175 4.178 36.225", "Ga 4.176 0.001 36.231", "Ga -0.001 4.178 36.231", "As 2.169 -0.085 37.693", "As 6.346 4.092 37.693", "As 6.182 0.087 37.693", "As 2.005 4.264 37.694", "In 2.087 2.089 39.156", "In 6.264 6.266 39.156", "Ga 2.087 6.266 39.161", "Ga 6.264 2.089 39.162", "As 4.258 2.006 40.624", "As 0.081 6.183 40.624", "As 4.094 6.350 40.624", "As -0.083 2.173 40.624", "In -0.001 0.001 42.090", "In 4.176 4.178 42.090", "Ga 4.175 0.001 42.090", "Ga -0.001 4.178 42.090", "As 2.171 -0.082 43.555", "As 6.347 4.094 43.555", "As 6.181 0.084 43.555", "As 2.004 4.261 43.555", "In 2.088 2.089 45.021", "In 6.264 6.266 45.021", "Ga 2.088 6.266 45.021", "Ga 6.265 2.089 45.021", "As 4.260 2.006 46.486", "As 0.083 6.183 46.486", "As 4.093 6.348 46.487", "As -0.084 2.171 46.487", "In -0.001 0.000 47.954", "In 4.176 4.177 47.954", "Ga 4.176 0.000 47.950", "Ga -0.001 4.177 47.950", "As 2.174 -0.081 49.417", "As 6.350 4.095 49.417", "As 6.178 0.083 49.417", "As 2.002 4.259 49.417", "In 2.088 2.089 50.886", "In 6.265 6.266 50.885", "Ga 2.088 6.265 50.879", "Ga 6.265 2.089 50.880", "As 4.263 2.015 52.348", "As 0.086 6.192 52.348", "As 4.090 6.338 52.348", "As -0.087 2.161 52.348", "In 0.000 0.000 53.837", "In 4.177 4.176 53.837", "Ga 4.176 0.000 53.791", "Ga 0.000 4.176 53.791", "As 2.195 -0.071 55.278", "As 6.372 4.106 55.278", "As 6.158 0.070 55.277", "As 1.981 4.247 55.277", "In 2.088 2.088 56.770", "In 6.265 6.265 56.770", "Ga 2.088 6.264 56.714", "Ga 6.265 2.088 56.714", "As 4.289 2.114 58.197", "As 0.112 6.291 58.197", "As 4.064 6.239 58.197", "As -0.112 2.062 58.197"], "doped": ["In 0.015 -0.031 0.797", "In 4.191 4.145 0.797", "In 4.191 -0.031 0.744", "In 0.015 4.145 0.744", "P 2.116 -0.008 2.245", "P 6.292 4.168 2.245", "P 6.267 -0.052 2.245", "P 2.090 4.125 2.245", "In 2.103 2.058 3.748", "In 6.280 6.235 3.747", "In 2.103 6.235 3.705", "In 6.280 2.058 3.705", "P 4.202 2.062 5.198", "P 0.025 6.239 5.198", "P 4.181 6.233 5.198", "P 0.005 2.057 5.198", "In 0.015 -0.029 6.681", "In 4.192 4.148 6.680", "In 4.192 -0.029 6.675", "In 0.015 4.148 6.675", "P 2.105 -0.026 8.150", "P 6.281 4.151 8.150", "P 6.279 -0.031 8.150", "P 2.102 4.146 8.150", "In 2.103 2.060 9.631", "In 6.279 6.237 9.632", "In 2.104 6.237 9.628", "In 6.280 2.061 9.626", "P 4.193 2.061 11.099", "P 0.016 6.238 11.101", "P 4.191 6.237 11.103", "P 0.014 2.060 11.101", "In 0.015 -0.028 12.581", "In 4.192 4.148 12.582", "In 4.192 -0.025 12.581", "In 0.015 4.149 12.581", "P 2.103 -0.025 14.052", "P 6.280 4.148 14.052", "P 6.280 -0.026 14.052", "P 2.103 4.148 14.052", "In 2.099 2.062 15.536", "In 6.277 6.238 15.531", "In 2.107 6.238 15.531", "In 6.284 2.062 15.536", "P 4.192 2.061 16.999", "P 0.015 6.238 16.994", "P 4.192 6.239 17.004", "P 0.015 2.063 17.014", "In 0.015 -0.037 18.485", "In 4.192 4.146 18.483", "In 4.191 -0.022 18.486", "In 0.015 4.162 18.489", "P 2.102 -0.035 19.952", "P 6.278 4.158 19.952", "P 6.281 -0.034 19.952", "P 2.106 4.161 19.952", "In 2.100 2.063 21.418", "In 6.227 6.239 21.454", "In 2.154 6.240 21.457", "In 6.284 2.062 21.422", "P 4.190 2.054 22.860", "P 0.012 6.229 22.850", "P 4.193 6.251 22.983", "P 0.018 2.071 22.913", "In 0.016 -0.062 24.339", "In 4.190 4.076 24.439", "In 4.191 0.059 24.485", "In 0.014 4.187 24.379", "P 2.031 -0.100 25.872", "P 6.312 4.190 25.869", "P 6.353 -0.076 25.871", "P 2.069 4.210 25.871", "In 2.210 2.050 27.219", "In 6.319 6.233 27.347", "In 2.062 6.231 27.395", "In 6.156 2.053 27.266", "As 4.154 1.931 29.023", "As -0.012 6.129 29.007", "As 4.215 6.340 28.942", "As 0.034 2.180 28.855", "In 0.015 0.033 30.333", "In 4.189 4.147 30.381", "Ga 4.189 -0.049 30.448", "Ga 0.014 4.092 30.394", "As 2.157 -0.149 31.874", "As 6.358 4.029 31.872", "As 6.223 0.065 31.875", "As 2.021 4.243 31.871", "In 2.107 2.048 33.297", "In 6.295 6.223 33.299", "Ga 2.089 6.223 33.346", "Ga 6.276 2.049 33.345", "As 4.264 1.963 34.799", "As 0.088 6.138 34.810", "As 4.119 6.313 34.784", "As -0.057 2.136 34.794", "In 0.014 -0.035 36.254", "In 4.191 4.142 36.246", "Ga 4.191 -0.043 36.253", "Ga 0.014 4.133 36.262", "As 2.186 -0.126 37.723", "As 6.359 4.050 37.724", "As 6.196 0.046 37.723", "As 2.023 4.223 37.724", "In 2.106 2.048 39.183", "In 6.280 6.225 39.183", "Ga 2.103 6.225 39.189", "Ga 6.278 2.049 39.189", "As 4.273 1.966 40.655", "As 0.097 6.142 40.653", "As 4.110 6.310 40.653", "As -0.067 2.133 40.651", "In 0.015 -0.038 42.117", "In 4.192 4.139 42.119", "Ga 4.192 -0.039 42.120", "Ga 0.015 4.137 42.118", "As 2.186 -0.121 43.584", "As 6.364 4.055 43.584", "As 6.197 0.045 43.584", "As 2.020 4.222 43.584", "In 2.103 2.051 45.051", "In 6.281 6.227 45.051", "Ga 2.103 6.227 45.051", "Ga 6.280 2.051 45.050", "As 4.275 1.970 46.515", "As 0.099 6.146 46.515", "As 4.108 6.310 46.515", "As -0.068 2.133 46.515", "In 0.015 -0.037 47.985", "In 4.192 4.140 47.985", "Ga 4.192 -0.037 47.979", "Ga 0.015 4.140 47.980", "As 2.190 -0.117 49.445", "As 6.366 4.060 49.446", "As 6.194 0.046 49.446", "As 2.017 4.223 49.446", "In 2.103 2.053 50.916", "In 6.280 6.230 50.916", "Ga 2.104 6.230 50.909", "Ga 6.280 2.053 50.909", "As 4.278 1.982 52.375", "As 0.102 6.159 52.375", "As 4.105 6.303 52.375", "As -0.072 2.126 52.375", "In 0.015 -0.034 53.867", "In 4.192 4.143 53.867", "Ga 4.192 -0.034 53.820", "Ga 0.015 4.143 53.820", "As 2.211 -0.102 55.304", "As 6.387 4.074 55.304", "As 6.173 0.037 55.304", "As 1.996 4.213 55.304", "In 2.103 2.056 56.800", "In 6.280 6.232 56.800", "Ga 2.103 6.233 56.742", "Ga 6.280 2.056 56.742", "As 4.304 2.083 58.222", "As 0.128 6.260 58.222", "As 4.079 6.207 58.223", "As -0.098 2.030 58.223", "F 4.189 2.045 25.942"]}, "run_times": ["r²SCAN relaxation in our DFT code, 25 runs (160 to 161 atoms): 236 to 1,065 s each on 16 vCPUs (AMD EPYC, Intel Xeon).", "search of the dopant's sites with the learned potential PET-MAD (160 atoms): 243 s on 16 vCPUs (AMD EPYC).", "r²SCAN relaxation in our DFT code, 10 runs (161 to 321 atoms): 201 to 1,484 s each on 32 vCPUs (AMD EPYC).", "r²SCAN single point in our DFT code, 14 runs (160 to 161 atoms): 192 to 741 s each on 32 vCPUs (AMD EPYC, Intel Xeon).", "HSE06 single point in our DFT code, 8 runs (160 to 161 atoms): 173 to 235 s each on 32 vCPUs (AMD EPYC).", "r²SCAN single point in our DFT code, 8 runs (160 to 161 atoms): 90 to 100 s each on 16 vCPUs (AMD EPYC).", "r²SCAN single point in our DFT code, 4 runs (320 to 321 atoms): 320 to 674 s each on 60 vCPUs (AMD EPYC, Intel Xeon).", "r²SCAN band edges of a bulk crystal in our DFT code, 4 runs (2 to 8 atoms): 5 to 19 s each on 16 vCPUs (AMD EPYC).", "HSE06 band edges of a bulk crystal in our DFT code, 2 runs (2 to 8 atoms): 9 to 37 s each on 16 vCPUs (AMD EPYC)."]}